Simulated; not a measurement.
{"formula": "Al2AsSe4", "space_group": "P4/nnc", "property": "electric field gradients and quadrupole couplings", "method": {"name": "r²SCAN+rVV10", "program": "dft", "known_error": "In our tests on 74 crystals, 83 quadrupole couplings of various elements lay typically 10% from the measured ones, and within 25% four times in five, though small ones can be far off."}, "notes": ["The gradients are for atoms at rest. Vzz is the tensor's principal value of largest size. A coupling is the size of eQVzz/h, for the isotope's tabulated quadrupole moment Q (Stone, IAEA, INDC(NDS)-0833, 2021). A site's number counts its element's sites in the structure's order.", "The remaining notes are on the crystal's structure and ground state.", "The gap in r²SCAN+rVV10 is typically 20 to 30% too narrow, by our tests."], "caution": "Some of these results are doubtful; see the notes after them.", "structure": {"origin_choice": 2, "cell": {"a": 7.473, "c": 12.49}, "sites": [["Al", "4c", 0.25, 0.75, 0.75], ["Al", "4d", 0.25, 0.75, 0], ["As", "4e", 0.25, 0.25, 0.1425], ["Se", "16k", 0.0749, 0.5792, 0.6262]], "relaxed_in": "r²SCAN+rVV10", "starting_structure": "a guess, made by putting other elements into another crystal's structure, and relaxing or resizing it with learned potentials"}, "values": {"sites": {"Al1": {"Vzz_1e21_V_per_m2": 0.67, "asymmetry": 0.99, "isotope": "27Al", "quadrupole_coupling_size_MHz": 2.36, "highest_NQR_line_MHz": 0.626}, "Al2": {"Vzz_1e21_V_per_m2": -0.74, "asymmetry": 0.0, "isotope": "27Al", "quadrupole_coupling_size_MHz": 2.62, "highest_NQR_line_MHz": 0.787}, "As": {"Vzz_1e21_V_per_m2": -18.4, "asymmetry": 0.0, "Vzz_axis": "along c (towards a neighbouring As)", "isotope": "75As", "quadrupole_coupling_size_MHz": 139, "highest_NQR_line_MHz": 69.3}, "Se": {"Vzz_1e21_V_per_m2": -9.29, "asymmetry": 0.96}}}, "ground_state": {"method": "r²SCAN+rVV10", "program": "dft", "energy_above_hull_meV_per_atom": 40, "magnetic_order": "none"}, "notes_on_the_results": {"notes": ["By Löwdin's projections, As's p orbital along the axis of Vzz holds 1.05 electrons, and the two across it 0.85 each on average. These counts move charge from anions to cations, so they compare only between sites with like neighbours, and to about 0.03 electron. In our tests such counts followed large changes of a gradient, but not always those of about 10%.", "Where the asymmetry is near 1, Vzz's sign and axis say little."]}, "run_times": {"this_property": ["r²SCAN+rVV10 single point with electric field gradients (28 atoms, 75 k-points): 19 s on 16 vCPUs (AMD EPYC).", "r²SCAN+rVV10 single point (28 atoms, 75 k-points): 25 s on 16 vCPUs (AMD EPYC).", "Together these used 12 vCPU-minutes."]}}